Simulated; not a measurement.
{"material": "amorphous Al₂Hf₂O₇ on AlGaAs₂", "family": "amorphous insulators on silicon, germanium and other cubic channels", "design": {"channel": "AlGaAs2", "host": "Hf", "guest": "Al", "share": 0.5, "nitrogen": 0}, "what": "one cell of amorphous Al₂Hf₂O₇", "formula": "Al20Hf20O70", "method": "Quenched from the melt with the learned potential PET-MAD, which also gave the vibrations, and relaxed with its cell in r²SCAN (our DFT code). The gap with vibrations is from one snapshot, so its difference from the gap at rest is noisy. A gap is at Γ. It passes over one filled level for every 20 anions, and up to as many empty ones that are spread over fewer than ten atoms. The optical permittivity is from r²SCAN in VASP.", "check_against_measurements": {"summary": "This method failed its check, against internal photoemission from one group on 12 channels and photoemission from seven groups on silicon. Between channels, a change in the insulator's conduction edge over the channel's valence edge was 0.68 eV off (root mean square), where 0.5 was allowed and predicting no change gives 0.70. A change of insulator was 0.69 eV off for electrons, against 0.64, and 0.87 for holes, against 0.92. Without silica, both were about twice as far off as predicting no change. Against internal photoemission, the conduction edges of insulators other than silica lay 0.5 eV too low on silicon, on average, and 0.5 eV too high on germanium. Barriers for holes were 0.7 eV too high on average, and Al₂O₃'s and HfO₂'s on silicon 0.9 to 2.3 eV too high. Nine of the alloy channels weren't compared, SiGe among them. The channel's gap, which the barrier for electrons subtracts, is unchecked, as are the density, the permittivity and the bonds.", "properties": {}}, "caveats": ["By our own rule, a cell is partly crystallised if its cations' strongest Bragg peak is over half a perfect crystal's. Glassy ones have 0.15 to 0.4 of it, and some lie between.", "The hybrid's gaps of these glasses can miss those of real films by about 2 eV either way. Silica's is 9.9 eV against a measured 8.9 (Afanas'ev and Stesmans, 2000)."], "quench_ps": 14.1, "partly_crystallised": false, "density_g_cm3": 6.654, "optical_permittivity_zz": 3.589, "gap_ev": {"r2scan": 4.716, "hse06": 5.81, "dielectric_dependent_pbe0": 6.842, "dielectric_dependent_pbe0_with_vibrations": 6.461}, "cations": {"Al": {"anions_around": 4.6, "median_bond_angstrom": 1.819}, "Hf": {"anions_around": 6.3, "median_bond_angstrom": 2.101}}, "largest_force_left_ev_angstrom": 0.022, "structure_from_learned_potential": {"lattice_angstrom": [[11.009, 0.0, 0.0], [0.0, 11.009, 0.0], [0.0, 0.0, 11.009]], "sites_fractional": [["Hf", 0.6261, 0.7214, 0.8617], ["O", 0.4359, 0.7488, 0.5163], ["O", 0.5634, 0.614, 0.722], ["Hf", 0.0367, 0.3309, 0.1599], ["Al", 0.4971, 0.4981, 0.6372], ["Hf", 0.9036, 0.743, 0.6022], ["O", 0.0018, 0.2458, 0.309], ["Al", 0.3671, 0.474, 0.8909], ["Al", 0.324, 0.3226, 0.0655], ["O", 0.5106, 0.3482, 0.5668], ["Al", 0.9129, 0.77, 0.9393], ["O", 0.3918, 0.6267, 0.9227], ["O", 0.9814, 0.8026, 0.4378], ["Al", 0.5022, 0.1413, 0.1474], ["Al", 0.3965, 0.2806, 0.6633], ["Al", 0.4752, 0.314, 0.3992], ["O", 0.8811, 0.2659, 0.5972], ["O", 0.7261, 0.8748, 0.2821], ["Al", 0.093, 0.8413, 0.7802], ["O", 0.0664, 0.507, 0.1743], ["O", 0.1843, 0.7573, 0.6018], ["O", 0.8484, 0.3463, 0.1333], ["O", 0.5321, 0.7597, 0.0359], ["Hf", 0.8742, 0.2917, 0.7985], ["O", 0.24, 0.0603, 0.2755], ["O", 0.9019, 0.6073, 0.9609], ["Al", 0.136, 0.7646, 0.4211], ["O", 0.0422, 0.2113, 0.7562], ["O", 0.7561, 0.7299, 0.7087], ["O", 0.5977, 0.2342, 0.0631], ["O", 0.5367, 0.8468, 0.7538], ["O", 0.6586, 0.5733, 0.9743], ["O", 0.2514, 0.884, 0.413], ["O", 0.4504, 0.4029, 0.775], ["Hf", 0.7995, 0.517, 0.0882], ["Hf", 0.3653, 0.0591, 0.4077], ["O", 0.7649, 0.8438, 0.9104], ["O", 0.8705, 0.0552, 0.4675], ["O", 0.3844, 0.9863, 0.5871], ["O", 0.9875, 0.9817, 0.2593], ["Al", 0.9946, 0.1021, 0.3689], ["O", 0.1425, 0.504, 0.7689], ["O", 0.8993, 0.4623, 0.7257], ["O", 0.0976, 0.1249, 0.5038], ["Hf", 0.6148, 0.7361, 0.5805], ["Hf", 0.7021, 0.3005, 0.5437], ["O", 0.9961, 0.7071, 0.7865], ["O", 0.3357, 0.2263, 0.4939], ["Hf", 0.5407, 0.8565, 0.2021], ["O", 0.5417, 0.671, 0.2778], ["Al", 0.9399, 0.4336, 0.5672], ["O", 0.2412, 0.2894, 0.6908], ["O", 0.5676, 0.5658, 0.4947], ["Al", 0.1794, 0.2582, 0.5437], ["O", 0.1691, 0.695, 0.0239], ["O", 0.6569, 0.9159, 0.5556], ["Hf", 0.1764, 0.5595, 0.5947], ["O", 0.6873, 0.3139, 0.7288], ["O", 0.1824, 0.962, 0.083], ["O", 0.7646, 0.6998, 0.4704], ["O", 0.5114, 0.9631, 0.3563], ["O", 0.3497, 0.5251, 0.5804], ["O", 0.3312, 0.6028, 0.1891], ["Al", 0.9927, 0.5409, 0.8379], ["O", 0.8283, 0.0705, 0.0327], ["O", 0.9924, 0.5935, 0.5611], ["O", 0.4432, 0.4205, 0.0291], ["O", 0.2097, 0.6214, 0.4137], ["O", 0.2193, 0.2935, 0.1765], ["Al", 0.7704, 0.0073, 0.895], ["Hf", 0.697, 0.0289, 0.3898], ["Hf", 0.9594, 0.0853, 0.6346], ["Hf", 0.3931, 0.6029, 0.3847], ["O", 0.0047, 0.9051, 0.9053], ["O", 0.0048, 0.3836, 0.9114], ["Al", 0.2182, 0.1255, 0.1276], ["Hf", 0.9947, 0.9916, 0.07], ["O", 0.8423, 0.0872, 0.7723], ["Al", 0.7558, 0.2075, 0.1049], ["O", 0.8284, 0.621, 0.2392], ["Al", 0.219, 0.8995, 0.233], ["O", 0.9199, 0.8158, 0.099], ["O", 0.5558, 0.0007, 0.1088], ["O", 0.8105, 0.4479, 0.4757], ["Al", 0.3184, 0.8413, 0.5624], ["Hf", 0.3097, 0.785, 0.9819], ["O", 0.1221, 0.7658, 0.2538], ["Al", 0.139, 0.337, 0.8145], ["O", 0.2439, 0.8497, 0.829], ["O", 0.7285, 0.1399, 0.2552], ["O", 0.3573, 0.8454, 0.1724], ["O", 0.6222, 0.1367, 0.5277], ["O", 0.0967, 0.3948, 0.5311], ["O", 0.2521, 0.3646, 0.9277], ["O", 0.4671, 0.167, 0.7442], ["Hf", 0.551, 0.0111, 0.6779], ["O", 0.3642, 0.1654, 0.0608], ["O", 0.7629, 0.2756, 0.9373], ["O", 0.6277, 0.0662, 0.8493], ["Hf", 0.5893, 0.2469, 0.8722], ["Hf", 0.8882, 0.7959, 0.2762], ["Al", 0.1694, 0.6272, 0.1699], ["O", 0.6447, 0.4887, 0.1865], ["O", 0.4603, 0.1848, 0.2992], ["O", 0.6326, 0.3556, 0.3811], ["Hf", 0.6954, 0.538, 0.3629], ["O", 0.9992, 0.9076, 0.6607], ["O", 0.0685, 0.1627, 0.0674], ["O", 0.4015, 0.4362, 0.341], ["Hf", 0.5051, 0.5809, 0.1055]]}, "structure_after_r2scan": {"lattice_angstrom": [[11.229, -0.155, 0.367], [-0.155, 10.964, -0.33], [0.367, -0.33, 10.623]], "sites_fractional": [["Hf", 0.6299, 0.7179, 0.8519], ["O", 0.4237, 0.7369, 0.5284], ["O", 0.5509, 0.6187, 0.6991], ["Hf", 0.0372, 0.3412, 0.1832], ["Al", 0.4773, 0.4972, 0.6184], ["Hf", 0.9048, 0.7203, 0.5828], ["O", 0.9819, 0.2579, 0.3349], ["Al", 0.3789, 0.4855, 0.904], ["Al", 0.338, 0.3804, 0.1347], ["O", 0.4986, 0.3388, 0.555], ["Al", 0.9074, 0.7786, 0.9283], ["O", 0.4321, 0.6391, 0.9237], ["O", 0.9882, 0.7799, 0.4139], ["Al", 0.4982, 0.1513, 0.1577], ["Al", 0.3792, 0.275, 0.6781], ["Al", 0.4933, 0.3217, 0.3834], ["O", 0.8656, 0.2512, 0.5892], ["O", 0.7167, 0.8649, 0.2808], ["Al", 0.0921, 0.8236, 0.7499], ["O", 0.0775, 0.5168, 0.1721], ["O", 0.1603, 0.7392, 0.5984], ["O", 0.849, 0.3511, 0.1619], ["O", 0.5956, 0.7551, 0.0469], ["Hf", 0.8725, 0.287, 0.7931], ["O", 0.2602, 0.0494, 0.2678], ["O", 0.9013, 0.6151, 0.9587], ["Al", 0.1472, 0.7675, 0.4093], ["O", 0.0294, 0.1916, 0.7281], ["O", 0.7466, 0.7232, 0.689], ["O", 0.6169, 0.2421, 0.0967], ["O", 0.5063, 0.8553, 0.8156], ["O", 0.6648, 0.5619, 0.9425], ["O", 0.2512, 0.8885, 0.4506], ["O", 0.4202, 0.4245, 0.757], ["Hf", 0.7958, 0.4925, 0.0512], ["Hf", 0.354, 0.0482, 0.4302], ["O", 0.7687, 0.8549, 0.8996], ["O", 0.8596, 0.0232, 0.4639], ["O", 0.3915, 0.981, 0.6133], ["O", 0.9956, 0.9919, 0.2485], ["Al", 0.9807, 0.1054, 0.3723], ["O", 0.1416, 0.5238, 0.7714], ["O", 0.9024, 0.4525, 0.7188], ["O", 0.0769, 0.1093, 0.5021], ["Hf", 0.6083, 0.727, 0.5585], ["Hf", 0.6944, 0.2946, 0.5499], ["O", 0.9788, 0.7003, 0.7689], ["O", 0.3041, 0.1963, 0.5432], ["Hf", 0.547, 0.8652, 0.1968], ["O", 0.5037, 0.6908, 0.266], ["Al", 0.9408, 0.4071, 0.5523], ["O", 0.228, 0.2892, 0.7415], ["O", 0.5631, 0.5563, 0.4603], ["Al", 0.1476, 0.2287, 0.6043], ["O", 0.2043, 0.6986, 0.9933], ["O", 0.6399, 0.9072, 0.5802], ["Hf", 0.1676, 0.5439, 0.578], ["O", 0.677, 0.3184, 0.7384], ["O", 0.1921, 0.9855, 0.0548], ["O", 0.7665, 0.6926, 0.4473], ["O", 0.5063, 0.9559, 0.37], ["O", 0.3404, 0.5066, 0.5462], ["O", 0.3323, 0.5602, 0.162], ["Al", 0.9861, 0.5451, 0.8265], ["O", 0.8338, 0.0894, 0.0426], ["O", 0.9935, 0.5678, 0.5333], ["O", 0.4711, 0.4141, 0.0093], ["O", 0.2137, 0.6186, 0.3984], ["O", 0.2125, 0.3056, 0.2106], ["Al", 0.7545, 0.0185, 0.9147], ["Hf", 0.6846, 0.0133, 0.411], ["Hf", 0.9381, 0.0568, 0.6302], ["Hf", 0.3889, 0.591, 0.3727], ["O", 0.0202, 0.8993, 0.8918], ["O", 0.9994, 0.3899, 0.9109], ["Al", 0.2281, 0.1489, 0.1358], ["Hf", 0.0046, 0.0051, 0.0601], ["O", 0.8282, 0.091, 0.7837], ["Al", 0.7599, 0.2093, 0.1515], ["O", 0.8389, 0.6116, 0.2196], ["Al", 0.2373, 0.9065, 0.1829], ["O", 0.9202, 0.8279, 0.0917], ["O", 0.5613, 0.0139, 0.1133], ["O", 0.807, 0.441, 0.4849], ["Al", 0.3101, 0.8356, 0.5983], ["Hf", 0.3369, 0.7989, 0.93], ["O", 0.1658, 0.7728, 0.2368], ["Al", 0.1527, 0.383, 0.856], ["O", 0.2518, 0.8454, 0.7728], ["O", 0.738, 0.1344, 0.2933], ["O", 0.3746, 0.8513, 0.1128], ["O", 0.6193, 0.1277, 0.5577], ["O", 0.0973, 0.3698, 0.5489], ["O", 0.2509, 0.4163, 0.9749], ["O", 0.4625, 0.1856, 0.7717], ["Hf", 0.5367, 0.0167, 0.7103], ["O", 0.3757, 0.2043, 0.0814], ["O", 0.7607, 0.3319, 0.9438], ["O", 0.6199, 0.086, 0.8768], ["Hf", 0.5843, 0.2697, 0.903], ["Hf", 0.8772, 0.7864, 0.268], ["Al", 0.1874, 0.6278, 0.14], ["O", 0.6491, 0.5006, 0.1761], ["O", 0.4595, 0.1758, 0.3229], ["O", 0.6468, 0.3455, 0.3688], ["Hf", 0.7234, 0.518, 0.351], ["O", 0.9861, 0.8875, 0.6477], ["O", 0.0782, 0.1803, 0.0746], ["O", 0.4196, 0.4171, 0.2907], ["Hf", 0.5259, 0.5894, 0.0946]]}, "run_times": ["r²SCAN and HSE06 on the channel's crystal in our DFT code (8 atoms): 41 s on 16 vCPUs (AMD EPYC).", "melt, quench and vibrations of the glass with PET-MAD, 6 runs (110 atoms): 1,183 to 3,055 s each on 4 vCPUs (AMD EPYC, Intel Xeon).", "r²SCAN relaxation of the glass in our DFT code, 6 runs (110 atoms): 103 to 421 s each on 16 vCPUs (AMD EPYC, Intel Xeon).", "levels of the glass in our DFT code, once with HSE06 and twice with dielectric-dependent PBE0, 6 runs (110 atoms): 289 to 497 s each on 16 vCPUs (AMD EPYC).", "melt and quench of the insulator on the channel with PET-MAD, 10 runs (243 atoms): 685 to 2,517 s each on 16 vCPUs (AMD EPYC, Intel Xeon).", "r²SCAN relaxation of the stack in our DFT code, 10 runs (243 atoms): 217 to 329 s each on 16 vCPUs (AMD EPYC)."]}